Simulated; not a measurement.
{"formula": "ScZr2In3", "space_group": "Cmmm", "property": "relaxed structure and formation energy", "method": {"name": "r²SCAN", "program": "dft", "known_error": "On alloys and other crystals with few anions or none in our tests, it missed measured formation enthalpies by 0.05 eV per atom and volumes by 1.5% on average. Its competing phases and elements may have used any of our builds. Put on one zero, their energies agreed within 0.13 meV per atom in nine of ten, but about one magnetic run in fifty ended in another state."}, "notes": ["A learned potential took the relaxation's first steps, and DFT finished it. No distortion of lower symmetry was looked for, except any that an order of spins or orbitals brings, so the crystal may be unstable against one.", "The hull is built from a list of measured and predicted phases of these elements, in the same method. Most of those were relaxed by a learned potential and then loosely by DFT, which in a few left the potential's cell as it was.", "In our tests the cohesive energies of 22 transition metals missed by 0.4 eV per atom on average, and a compound carries its elements' errors in proportion.", "The states at the Fermi level are averaged over about 0.1 eV.", "A label such as Zr1 counts that element's sites, in the structure's order.", "The formation energy is relative to hcp Sc (ferromagnetic in r²SCAN, unlike the real metal; the moments lower that metal by about 40 meV per Sc atom), ω-Zr (lower in r²SCAN than its usual form) and tetragonal In.", "Our list of phases has no other structure of this formula, so none was compared.", "r²SCAN can give a metal moments that are too large, or that the real one lacks, and can choose the wrong order."], "caution": "Some of these results are doubtful; see the notes after them.", "structure": {"cell": {"a": 4.464, "b": 13.385, "c": 8.861}, "sites": [["Sc", "4i", 0, 0.3345, 0], ["Zr", "2a", 0, 0, 0], ["Zr", "2d", 0, 0, 0.5], ["Zr", "4j", 0, 0.3326, 0.5], ["In", "4l", 0, 0.5, 0.2511], ["In", "8n", 0, 0.1669, 0.2497]], "relaxed_in": "r²SCAN", "before_relaxation": {"source": "a calculated one from the Alexandria database", "space_group": "Cmmm", "cell": {"a": 4.495, "b": 13.44, "c": 8.82}, "sites": [["Sc", "4i", 0, 0.3347, 0], ["Zr", "2a", 0, 0, 0], ["Zr", "2d", 0, 0, 0.5], ["Zr", "4j", 0, 0.3324, 0.5], ["In", "4l", 0, 0.5, 0.2492], ["In", "8n", 0, 0.1668, 0.249]]}}, "values": {"formation_energy_eV_per_atom": -0.471, "energy_above_hull_meV_per_atom": 4, "cohesive_energy_eV_per_atom": 4.24, "band_gap_eV": 0.0, "states_at_fermi_level_per_eV_per_atom": 0.52, "unenhanced_sommerfeld_coefficient_mJ_per_K2_per_mol_of_atoms": 1.23, "density_g_per_cm3": 7.17, "volume_Å3_per_atom": 22.06, "magnetic_order": "ferromagnetic", "kind_of_order_is_decided_in_this_method": false, "net_moment_μB_per_formula_unit": 0.99, "dimensions_of_bonding": 3, "is_polar": false, "nearest_neighbours_Å": {"Sc–In": 3.14, "Zr–In": 3.14}, "neighbours": {"Sc": "8 In (6 at 3.14 and 2 at 3.15 Å), 2 Zr at 3.14 Å and 2 Sc at 3.18 Å [cuboctahedron]", "Zr1": "8 In (4 at 3.14 and 4 at 3.15 Å) and 4 Sc at 3.14 Å [cuboctahedron]", "Zr2": "8 In (4 at 3.14 and 4 at 3.15 Å) and 4 Zr at 3.16 Å [cuboctahedron]", "Zr3": "8 In (4 at 3.14 and 4 at 3.15 Å) and 4 Zr (2 at 3.14 and 2 at 3.16 Å) [cuboctahedron]", "In1": "6 Zr (4 at 3.14 and 2 at 3.15 Å), 2 Sc at 3.14 Å and 4 In at 3.16 Å [cuboctahedron]", "In2": "5 Zr (2 at 3.14 and 3 at 3.15 Å), 3 Sc (2 at 3.14 and 1 at 3.15 Å) and 4 In (2 at 3.15 and 2 at 3.16 Å) [cuboctahedron]"}, "lowest_mixture_of_other_formulas": [{"formula": "ZrIn", "space_group": "P4/mmm", "share_of_atoms": 0.583, "formation_energy_eV_per_atom": -0.434, "structure_is_from": "the Materials Project"}, {"formula": "Sc4ZrIn5", "space_group": "P4/mmm", "share_of_atoms": 0.417, "formation_energy_eV_per_atom": -0.532, "structure_is_from": "Alexandria"}], "energy_above_that_mixture_meV_per_atom": 4}, "notes_on_the_results": {"notes": ["Another state ties with parallel spins, which are shown by convention.", "The relaxed crystal is itself among the listed phases, one from Alexandria.", "The magnetic order is undecided, since the lowest states are too close to rank with confidence."]}, "run_times": {"relaxation_and_ground_state": ["The learned potential PET-MAD, first guess at the structure, which DFT may not use (12 atoms): 12 s on 4 vCPUs (Intel Xeon).", "r²SCAN single point, 7 runs (12 atoms): from 10 s (120 k-points, light settings) to 42 s (120 k-points, spin-polarised, light settings) on 4 vCPUs (AMD EPYC), summing to 2.8 min.", "r²SCAN single point, 14 runs (spin-polarised): from 9 s (12 atoms, 160 k-points, light settings) to 53 s (48 atoms, 40 k-points, light settings) on 16 vCPUs (AMD EPYC), summing to 6.6 min.", "r²SCAN relaxation, 3 runs (12 atoms, spin-polarised): from 24 s (144 k-points, 5 steps) to 39 s (384 k-points, 4 steps) on 16 vCPUs (AMD EPYC), summing to 97 s.", "r²SCAN single point with band energies (12 atoms, 384 k-points, bands at 166 k-points, spin-polarised): 35 s on 16 vCPUs (AMD EPYC).", "Together these used 2.6 vCPU-hours."]}}